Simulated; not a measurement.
{"formula": "La2Ir4Ga3Sb", "space_group": "P-4m2", "property": "Bader charges", "method": {"name": "r²SCAN, with Bader's analysis of the density", "program": "our DFT code", "known_error": "In our tests on over 100 crystals, our DFT code's and VASP's mean charges of an element differed by 0.01 e in the median, and by about 0.3 e at most, in perchlorates, where our DFT code's match a calculation with all the electrons."}, "notes": ["Sites are numbered by element in the order of the structure's list, and are given only where an element's atoms differ by 0.05 e or more.", "A Bader charge is not an oxidation state: in a salt it's usually smaller, and in an alloy it also counts how the atoms share the space.", "Our own script averages the atoms' charges, and gives any maximum of the density on a bond between two like atoms of a non-metal or metalloid to those atoms.", "Electrons between the atoms, as in an electride, count as an atom's unless the density has a maximum there.", "The values leave out spin–orbit coupling."], "values": {"mean_charges_e": {"La": 1.67, "Ir": -1.26, "Ga": 0.45, "Sb": 0.37}, "charges_of_unlike_sites_e": {"Ir1": -1.06, "Ir2": -1.06, "Ir3": -1.47}, "mean_basin_volumes_Å3": {"La": 20.8, "Ir": 23.7, "Ga": 13.5, "Sb": 19.6}}, "structure": {"cell": {"a": 4.407, "c": 10.12}, "sites": [["La", "2g", 0, 0.5, 0.2352], ["Ir", "1a", 0, 0, 0], ["Ir", "1b", 0.5, 0.5, 0], ["Ir", "2g", 0, 0.5, 0.6338], ["Ga", "1c", 0.5, 0.5, 0.5], ["Ga", "2g", 0, 0.5, 0.8786], ["Sb", "1d", 0, 0, 0.5]], "relaxed_in": "r²SCAN", "starting_structure": "a calculated one from the Alexandria database"}, "ground_state": {"method": "r²SCAN", "program": "our DFT code", "energy_above_hull_meV_per_atom": 44, "magnetic_order": "none"}, "run_times": {"this_property": ["Our DFT code, r²SCAN single point with Bader charges (10 atoms, 432 k-points): 59 s on 4 vCPUs (AMD EPYC)."]}}